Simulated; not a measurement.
{"formula": "Rb2PaUS6", "space_group": "Fm-3m", "property": "orbital make-up of the electronic states", "method": {"name": "r²SCAN+rVV10, with Löwdin's projections of the states", "program": "our DFT code", "known_error": "In our tests on 61 crystals, our DFT code and VASP agreed within 0.05 eV on a centre and 1 point on a share nine times in ten, but another choice of orbitals often changes a share by 10 to 60% of itself, and typically moves a centre by 0.1 eV, or by 0.3 for an early metal's d and 0.7 for a metal's p."}, "notes": ["Our DFT code projects the states on free atoms' orbitals, made orthogonal by Löwdin's method, and our own script averages over energy, so counts and shares are approximate.", "A shell's centre is the mean energy of the middle 80% of its filled states, over all its element's atoms, and its marks are the means around their 10% and 90% points. Its count includes its share of the bonds, so a formally empty shell has one too.", "Energies are from the valence-band top, and states are counted down to −12 eV, or −17 for Rb 4p, Pa 6d, U 6d and S 3p. A shell may have gaps between its marks, so its centre is a mean and needn't be a level. Weight in a distant band can pull a mark far out, and the centre too.", "In reality the 5f states of Pa and U are much changed by spin–orbit coupling and by correlation, which are left out, so their figures are only a rough guide.", "The shares of the highest filled and the lowest empty state are means over any states that are degenerate with them. Those within 0.3 eV can differ, since a flatter band nearby can outweigh that state.", "The rest of the states lies in shells that aren't named, such as most elements' outer s, or in no orbital, as between the atoms. Most metals' empty p shells aren't projected on, so their neighbours' counts and shares take in part of that weight.", "The d shells of Pa and U are wide enough to take in part of the neighbours' states, so their weight in the filled states can be too high.", "These states are calculated without spin–orbit coupling, which would split Rb 4p.", "The remaining notes are on the crystal's structure and ground state.", "Few compounds of Pa have been made, so a missing competing phase is likelier than usual.", "A partly filled 5f shell has several states in r²SCAN, and a calculation can end in one that is up to 0.1 eV per atom above the lowest, with another gap and another ranking of the magnetic orders.", "The ground state's moments on uranium are the spins alone, without the orbital moments that spin–orbit coupling brings. The real moments on uranium, and their order, may be quite different, or they may vanish.", "r²SCAN puts the filled 5f levels of uranium too high and the empty ones too low, so the real gap may be much wider than r²SCAN's.", "With spin–orbit coupling a gap in r²SCAN+rVV10 is usually too narrow, so it needn't be nearer the real one than the gap without.", "r²SCAN+rVV10 can choose the wrong magnetic order, or give one to a crystal that really has none."], "values": {"filled_shells": {"Rb 4p": {"electrons_per_atom": 6.0, "centre_eV": -10.14, "lower_mark_eV": -10.2, "upper_mark_eV": -10.1}, "Pa 6d": {"electrons_per_atom": 2.8, "centre_eV": null, "lower_mark_eV": null, "upper_mark_eV": -2.0}, "Pa 5f": {"electrons_per_atom": 1.7, "centre_eV": -1.61, "lower_mark_eV": -3.5, "upper_mark_eV": -0.9}, "U 6d": {"electrons_per_atom": 2.7, "centre_eV": null, "lower_mark_eV": null, "upper_mark_eV": -2.0}, "U 5f": {"electrons_per_atom": 2.9, "centre_eV": -1.06, "lower_mark_eV": -2.4, "upper_mark_eV": -0.2}, "S 3p": {"electrons_per_atom": 4.5, "centre_eV": -2.01, "lower_mark_eV": -3.4, "upper_mark_eV": -0.8}}, "shares_within_0.3_eV_of_the_valence_band_top_percent": {"U 5f": 56, "S 3p": 42, "Pa 5f": 1}, "shares_within_0.3_eV_of_the_conduction_band_bottom_percent": {"U 5f": 61, "Pa 5f": 22, "S 3p": 10, "Pa 6d": 3, "the rest": 5}, "shares_of_the_highest_filled_state_percent": {"S 3p": 100}, "shares_of_the_lowest_empty_state_percent": {"U 5f": 60, "Pa 5f": 26, "S 3p": 5, "Pa 6d": 3, "the rest": 6}}, "structure": {"cell": {"a": 10.424}, "sites": [["Rb", "8c", 0.25, 0.25, 0.25], ["Pa", "4a", 0, 0, 0], ["U", "4b", 0.5, 0.5, 0.5], ["S", "24e", 0.251, 0, 0]], "relaxed_in": "r²SCAN+rVV10", "starting_structure": "a calculated one from the Alexandria database"}, "ground_state": {"method": "r²SCAN+rVV10", "program": "our DFT code", "energy_above_hull_meV_per_atom": 1, "magnetic_order": "antiferromagnetic"}, "notes_on_the_results": {"notes": ["Part of Pa 6d lies far down, among the s bands, which pull its lower mark down to −11.9 eV, and can pull its centre too, which comes out at −4.51 eV, so neither is given as a value.", "Part of U 6d lies far down, among the s bands, which pull its lower mark down to −11.9 eV, and can pull its centre too, which comes out at −4.52 eV, so neither is given as a value.", "The highest energy at which Rb 4p holds most of the states is −10.06 eV, and the next band begins 5.95 eV above that."]}, "run_times": {"this_property": ["Our DFT code, r²SCAN+rVV10 single point with density of states (20 atoms, 4×4×4 k-mesh, 9×9×9 k-mesh for the density of states, spin-polarised): 54 s on 16 vCPUs (AMD EPYC)."]}}